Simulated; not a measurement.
{"formula": "Ca8Rh2Sn", "space_group": "C2/m", "property": "Bader charges", "method": {"name": "r²SCAN, with Bader's analysis of the density", "program": "our DFT code", "known_error": "In our tests on over 100 crystals, our DFT code's and VASP's mean charges of an element differed by 0.01 e in the median, and by about 0.3 e at most, in perchlorates, where our DFT code's match a calculation with all the electrons."}, "notes": ["Sites are numbered by element in the order of the structure's list, and are given only where an element's atoms differ by 0.05 e or more.", "A Bader charge is not an oxidation state: in a salt it's usually smaller, and in an alloy it also counts how the atoms share the space.", "Our own script averages the atoms' charges, and gives any maximum of the density on a bond between two like atoms of a non-metal or metalloid to those atoms.", "Electrons between the atoms, as in an electride, count as an atom's unless the density has a maximum there.", "The values leave out spin–orbit coupling."], "values": {"mean_charges_e": {"Ca": 1.16, "Rh": -3.29, "Sn": -2.71}, "charges_of_unlike_sites_e": {"Ca1": 1.19, "Ca2": 1.14, "Ca3": 1.16}, "mean_basin_volumes_Å3": {"Ca": 18.5, "Rh": 57.5, "Sn": 66.4}}, "structure": {"cell": {"a": 9.113, "b": 13.453, "c": 5.526, "beta": 103.36}, "sites": [["Ca", "4g", 0, 0.2454, 0], ["Ca", "4i", 0.3791, 0, 0.2015], ["Ca", "8j", 0.1931, 0.1345, 0.5765], ["Rh", "4h", 0, 0.3178, 0.5], ["Sn", "2a", 0, 0, 0]], "relaxed_in": "r²SCAN", "starting_structure": "a calculated one from the Alexandria database"}, "ground_state": {"method": "r²SCAN", "program": "our DFT code", "energy_above_hull_meV_per_atom": 71, "magnetic_order": "none"}, "run_times": {"this_property": ["Our DFT code, r²SCAN single point with Bader charges (11 atoms, 288 k-points): 11 s on 16 vCPUs (AMD EPYC)."]}}